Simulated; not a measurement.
{"formula": "V6O13", "space_group": "C2/m", "property": "the elastic constants, and the bulk, shear and Young's moduli, in HSE06+D3", "method": {"name": "small strains in HSE06, starting from the crystal as relaxed in HSE06+D3", "program": "dft", "run_in": "HSE06+D3", "in_general": "The crystal is relaxed in HSE06, with D3 dispersion if its ground state is in HSE06+D3 or has layers, chains or molecules, and strained slightly along each independent direction, in its magnetic order. Each cell's atoms are relaxed on a coarse k-mesh, and r²SCAN's change of stress on a fine one corrects for that, except in magnetic, correlated or nearly gapless insulators. The moduli are Hill's means at 0 K. The DFT code relaxes the crystal and each strained cell's atoms, and gives the stresses. Our own scripts combine them and fit the constants.", "caveats": ["Those differ slightly, which adds to the error of any difference between the runs, and can by itself fail a check."]}, "caution": "Some of these results are doubtful; see the notes after them.", "values": {"bulk_modulus_in_HSE06+D3_in_GPa": null, "shear_modulus_in_HSE06+D3_in_GPa": null, "Young's_modulus_in_HSE06+D3_in_GPa": null}, "structure": {"cell": {"a": 11.829, "b": 3.624, "c": 10.077, "beta": 100.87}, "sites": [["V", "4i", 0.0858, 0, 0.6398], ["V", "4i", 0.1471, 0, 0.0036], ["V", "4i", 0.2145, 0, 0.3639], ["O", "2a", 0, 0, 0], ["O", "4i", 0.0592, 0, 0.4055], ["O", "4i", 0.1126, 0, 0.8027], ["O", "4i", 0.1772, 0, 0.1993], ["O", "4i", 0.2464, 0, 0.59], ["O", "4i", 0.3208, 0, 0.9994], ["O", "4i", 0.382, 0, 0.3847]], "relaxed_in": "HSE06+D3", "starting_structure": "a measured one from the Crystallography Open Database"}, "notes_on_the_results": {"notes": ["There are no reliable elastic constants in HSE06+D3. A strained cell lies 5.8 meV per atom lower than it would if its stress were linear in the strain, so the stresses give no reliable elastic constants. That can happen where a strain lets an open shell's orbitals or spins settle into another state, or where the crystal is near an instability.", "A linear fit to the stresses all the same gives, in GPa, C₁₁ = 326, C₁₂ = 150, C₁₃ = 96.0, C₂₂ = 390, C₂₃ = 108, C₃₃ = 292, C₄₄ = 63.2, C₅₅ = 67.4, C₆₆ = 11.2, C₁₅ = 0.7, C₂₅ = −0.3, C₃₅ = 12.4, C₄₆ = 2.1 (atoms relaxed under strains of about 2%, x along a and y in the plane of a and b). Hill's mean of those gives a bulk modulus of 188 GPa and a shear modulus of 53.9 GPa. These numbers may be far off, and don't count as results."]}, "run_times": {"this_calculation": ["r²SCAN+rVV10 relaxation in a fixed cell for the elastic constants, 9 runs (19 atoms, 1,350 k-points, spin-polarised): from 12 min (9 steps) to 36 min (8 steps) on 16 vCPUs, summing to 3.3 h.", "HSE06+D3 relaxation in a fixed cell for the elastic constants, 7 runs (19 atoms, 24 k-points, spin-polarised): from 8.6 min to 23 min (both of those: 9 steps) on 16 vCPUs, summing to 96 min.", "HSE06+D3 relaxation in a fixed cell for the elastic constants, 2 runs (19 atoms, 24 k-points, spin-polarised): 1.9 min (12 steps) and 2.3 min (11 steps) on 16 vCPUs (AMD EPYC).", "r²SCAN+rVV10 single point for the elastic constants, 12 runs (19 atoms, spin-polarised): from 8 s to 21 s (both of those: 24 k-points) on 4 vCPUs (AMD EPYC), summing to 3.2 min.", "r²SCAN+rVV10 single point for the elastic constants, 5 runs (19 atoms, spin-polarised): from 5 s (24 k-points) to 12 s (36 k-points) on 16 vCPUs, summing to 38 s.", "r²SCAN+rVV10 single point for the elastic constants, 9 runs (19 atoms, 1,350 k-points, spin-polarised): 90 s to 4.4 min each on 16 vCPUs, summing to 28 min.", "HSE06+D3 single point for the elastic constants, 6 runs (19 atoms, 36 k-points, spin-polarised): 1.8 to 2.9 min each on 16 vCPUs (AMD EPYC), summing to 14 min.", "HSE06+D3 single point for the elastic constants, 2 runs (19 atoms, 36 k-points, spin-polarised): 42 to 49 s each on 16 vCPUs (AMD EPYC).", "Together these used 91 vCPU-hours."]}}